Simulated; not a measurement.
{"formula": "Mn6NiPt", "space_group": "P4/mmm", "property": "plasma frequency and Fermi velocity", "method": {"name": "r²SCAN", "program": "The DFT code and BoltzTraP2 26.3.1", "known_error": "In our tests on 28 metals, its plasma frequencies missed the measured ones by 13% in the median and were mostly too high, most of all in the magnets Fe and FeSn, at 1.7 and 2.6 times the measured."}, "notes": ["BoltzTraP2 interpolated the bands from 192 irreducible k-points. The sums over the Fermi surface are at 300 K, without spin–orbit coupling. The plasma frequency is Drude's, unscreened. All electrons are taken to have one mean free path λ, which isn't calculated. Correlations that make electrons heavier are left out.", "These are the figures of the magnetic order that is given, and can change much with that order.", "The remaining notes are on the crystal's structure and ground state.", "r²SCAN can give a metal moments that are too large, or that the real one lacks, and can choose the wrong order.", "r²SCAN's large moments on Mn made several metals' volumes over 5% too large in our tests."], "caution": "The crystal's structure or ground state is in some doubt; see the notes after the results.", "structure": {"cell": {"a": 3.754, "c": 7.824}, "sites": [["Mn", "1a", 0, 0, 0], ["Mn", "1b", 0, 0, 0.5], ["Mn", "4i", 0, 0.5, 0.243], ["Ni", "1c", 0.5, 0.5, 0], ["Pt", "1d", 0.5, 0.5, 0.5]], "relaxed_in": "r²SCAN", "starting_structure": "a calculated one from the Alexandria database"}, "values": {"plasma_frequency_eV": 4.1, "rms_fermi_velocity_1e5_m_per_s": 4.62, "resistivity_times_mean_free_path_1e-16_ohm_m2": 14.2, "lowest_plasma_frequency_eV": 3.66, "highest_plasma_frequency_eV": 4.3, "resistivity_times_mean_free_path_along_best_axis_1e-16_ohm_m2": 12.9, "resistivity_times_mean_free_path_along_worst_axis_1e-16_ohm_m2": 17.9, "spin_polarisation_of_current_percent": -1}, "ground_state": {"method": "r²SCAN", "program": "dft", "energy_above_hull_meV_per_atom": 17, "magnetic_order": "ferrimagnetic"}, "notes_on_the_results": {"notes": ["The plasma frequency is 4.30 eV in the ab plane and 3.66 along c, with a root mean square of 4.10.", "The resistivity times λ is 12.9 × 10⁻¹⁶ Ω m² in the ab plane and 17.9 along c, with a harmonic mean of 14.2.", "The mean plasma frequency is 2.88 eV for the majority spin and 2.92 eV for the minority spin, which add in squares. In these sums the two spins have 0.18 and 0.24 states per eV and atom, with root-mean-square velocities of 4.96 and 4.35 × 10⁵ m/s. With one relaxation time, the current's spin polarisation is 1%, in favour of the minority spin.", "The remaining notes are on the crystal's structure and ground state.", "A non-collinear magnetic order, of which none was calculated, is likely to be lower."]}, "run_times": {"this_property": ["r²SCAN single point with band energies, 3 runs (8 atoms, 784 k-points, spin-polarised): from 18 s (bands at 75 k-points) to 33 s (bands at 320 k-points) on 16 vCPUs (AMD EPYC), summing to 75 s.", "BoltzTraP2, band interpolation and Boltzmann transport, 2 runs (8 atoms, 11 bands): 8 s (192 irreducible k-points) and 9 s (75 irreducible k-points) on 4 vCPUs (AMD EPYC).", "Together these used 21 vCPU-minutes."]}}